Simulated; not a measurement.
{"formula": "LiCu3TiS4", "space_group": "P-43m", "property": "an insulator's quasiparticle gap, as photoemission measures it", "method": {"name": "G₀W₀, starting from the crystal as relaxed in r²SCAN", "program": "dft", "settings": {"start": "HSE06"}, "as_run": ["G₀W₀ from HSE06, by the DFT code, on the structure that r²SCAN relaxed in the DFT code, with the screening's full dependence on frequency and without spin–orbit coupling or phonons."], "by_quantity": ["band gap, least direct gap: G₀W₀ from HSE06"], "in_general": "One step of many-body perturbation theory corrects a starting functional's band edges for screened exchange and correlation. Excitons, phonons and spin–orbit coupling, which usually lower absorption edges, are left out. Started from r²SCAN it averaged 0.1 eV above 24 simple solids' measured gaps, and started from HSE06 0.3, scattering by 0.2. Those tests extrapolated the basis, where this calculation takes the DFT code's correction for it, and their errors needn't hold where compact d or f levels form a band edge. The DFT code calculates the quasiparticle levels. Our own scripts extrapolate them in k-points, apply the DFT code's correction for the incomplete basis, interpolate the corrections onto the crystal's denser bands, and for heavy atoms may estimate spin–orbit coupling from its effect in r²SCAN."}, "notes": ["G₀W₀ from HSE06, by the DFT code, on the structure that r²SCAN relaxed in the DFT code, with the screening's full dependence on frequency and without spin–orbit coupling or phonons."], "caution": "Some of these results are doubtful; see the notes after them.", "structure": {"cell": {"a": 5.475}, "sites": [["Li", "1a", 0, 0, 0], ["Cu", "3c", 0, 0.5, 0.5], ["Ti", "1b", 0.5, 0.5, 0.5], ["S", "4e", 0.2603, 0.2603, 0.2603]], "relaxed_in": "r²SCAN", "starting_structure": "a calculated one, made by putting other elements into a structure from the Materials Project or the Crystallography Open Database and relaxing it with the learned potential PET-OMat"}, "values": {"band_gap_by_G₀W₀_from_HSE06_in_eV": 2.85, "least_direct_gap_by_G₀W₀_from_HSE06_in_eV": 3.29, "excess_of_the_least_direct_gap_over_the_band_gap_by_G₀W₀_from_HSE06_in_eV": 0.44}, "notes_on_the_results": {"notes": ["Band gap by G₀W₀: 2.85 eV, indirect, from R to X. The least direct gap is 3.29 eV, at a point near k = (0.5, 0.5, 0.27). Here k is in the reciprocal axes of the conventional cell.", "In HSE06, G₀W₀'s two edge states lie 2.58 eV apart. With bare exact exchange in place of HSE06's exchange and correlation they would lie 11.2 eV apart, so screening takes back 8.3 eV. The quasiparticles' weights Z are 0.75 at the top and 0.75 at the bottom.", "Convergence: 32 k-points, with the screening and the empty bands cut off at 100 eV, give an unconverged 2.82 eV between the final edge states. Extrapolating the mesh, from 16 and 32 points, changes that by −0.01 eV. The DFT code's own correction for the incomplete basis, taken from two further runs on that finer mesh, one without it and one with it and with the program's own choice of bands and screening cutoff, changes those states' separation by +0.04 eV. The numerical error is about ±0.25 eV, mostly from the basis. That error's share from the basis isn't measured for this crystal, but is taken as 40% of the correction, and at least 0.25 eV.", "The compact d levels of Cu and Ti converge very slowly with the basis in GW, so where they form a band edge, the gap rests on the DFT code's correction for that basis, and may be off by a few tenths of an eV. But its accuracy isn't established for Ti, where the error may be larger. Spin–orbit coupling narrows r²SCAN's gap by 0.04 eV."], "on_the_method": {"caveats": ["The compact d levels of Cu and Ti converge very slowly with the basis in GW, so where they form a band edge, the gap rests on the DFT code's correction for that basis, and may be off by a few tenths of an eV. But its accuracy isn't established for Ti, where the error may be larger.", "The numerical error is about ±0.25 eV, mostly from the basis. That error's share from the basis isn't measured for this crystal, but is taken as 40% of the correction, and at least 0.25 eV."], "uncertainty_of_the_calculation": {"band gap": "0.25 eV"}}}, "run_times": {"this_calculation": ["G₀W₀@HSE06 quasiparticle energies with their ground state, 2 runs (9 atoms, 421 bands, 100 eV screening cutoff): 75 s (16 k-points) and 1.7 min (32 k-points) on 4 vCPUs (Intel Xeon).", "G₀W₀@HSE06 quasiparticle energies without the basis correction, with their ground state (9 atoms, 32 k-points, 421 bands, 100 eV screening cutoff): 58 s on 4 vCPUs (Intel Xeon).", "G₀W₀@HSE06 quasiparticle energies with the basis correction, with their ground state (9 atoms, 32 k-points, 277 bands, 101 eV screening cutoff): 54 s on 4 vCPUs (Intel Xeon).", "r²SCAN single point with band energies (9 atoms, 54 k-points, bands at 3 k-points): 10 s on 4 vCPUs (Intel Xeon).", "r²SCAN+SOC single point with band energies (9 atoms, 54 k-points, with a search for the band edges over many further k-points): 9 s on 16 vCPUs (AMD EPYC).", "Together these used 22 vCPU-minutes."]}}